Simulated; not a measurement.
{"series": "GaN with n Sc on cation sites, in a cell of 48 formula units, as a film at -2% strain", "what_changes": "the number n", "about": "These values are gathered from the members' own records, and the series may have further members that aren't given here. A pair of members is compared in the methods that have both. The methods disagree on it if two put it in opposite orders, each by more than any stated margin, and it's otherwise too close to tell if one is within that margin. Signs are counted likewise. A percentage is null where the mean size is within the margin. Agreement between methods doesn't show that they're right.", "quantities": [{"quantity": "the wurtzite phase's gap, in eV", "methods_and_checks": ["DFT, from structures that the learned potential PET-MAD proposed. Each semilocal functional has its own relaxations, and any other method is a single point on those of r²SCAN+rVV10. A film is a bulk cell, strained from its own composition's stress-free wurtzite phase. The gap counts a defect's level. The nearest checks against measurements follow. The HSE06 gap, against AlScN, AlBN, AlYN and ZnMgO films: 12% off on 13 values (mark 10%); the changes are 39% off; 7 of 8 go the right way. This missed our marks."], "members": [{"member": "n = 0 (Ga48N48)", "r²SCAN+rVV10": 2.44, "r²SCAN": 2.43, "PBEsol": 1.95, "LDA": 2.18, "HSE06": 3.35, "G₀W₀@r²SCAN": 3.72}, {"member": "n = 4 (Ga44Sc4N48)", "r²SCAN+rVV10": 2.65, "r²SCAN": 2.65, "PBEsol": 2.17, "LDA": 2.4, "HSE06": 3.54}, {"member": "n = 8 (Ga40Sc8N48)", "r²SCAN+rVV10": 2.86, "r²SCAN": 2.86, "PBEsol": 2.39, "LDA": 2.61, "HSE06": 3.73}, {"member": "n = 12 (Ga36Sc12N48)", "r²SCAN+rVV10": 3.03, "r²SCAN": 3.04, "PBEsol": 2.57, "LDA": 2.77, "HSE06": 3.89}, {"member": "n = 16 (Ga32Sc16N48)", "r²SCAN+rVV10": 3.12, "r²SCAN": 3.13, "PBEsol": 2.67, "LDA": 2.86, "HSE06": 3.96}, {"member": "n = 20 (Ga28Sc20N48)", "r²SCAN+rVV10": 3.22, "r²SCAN": 3.23, "PBEsol": 2.77, "LDA": 2.95, "HSE06": 4.04}, {"member": "n = 24 (Ga24Sc24N48)", "r²SCAN+rVV10": 3.33, "r²SCAN": 3.36, "PBEsol": 2.88, "LDA": 3.01, "HSE06": 4.14}], "agreement": {"margin": 0.03, "all methods": {"on_each_member's_sign": {"agree": 7, "disagree": 0}, "on_each_pair's_order": {"agree": 21, "disagree": 0}}, "r²SCAN against r²SCAN+rVV10": {"on_each_member's_sign": {"agree": 7, "disagree": 0}, "on_each_pair's_order": {"agree": 21, "disagree": 0}, "mean_difference": 0.00714, "mean_absolute_difference_as_percent_of_the_mean_size": 0.3, "mean_absolute_difference_in_changes_between_members_as_percent_of_their_mean_size": 3.7}, "PBEsol against r²SCAN+rVV10": {"on_each_member's_sign": {"agree": 7, "disagree": 0}, "on_each_pair's_order": {"agree": 21, "disagree": 0}, "mean_difference": -0.464, "mean_absolute_difference_as_percent_of_the_mean_size": 15.7, "mean_absolute_difference_in_changes_between_members_as_percent_of_their_mean_size": 4.9}, "LDA against r²SCAN+rVV10": {"on_each_member's_sign": {"agree": 7, "disagree": 0}, "on_each_pair's_order": {"agree": 21, "disagree": 0}, "mean_difference": -0.267, "mean_absolute_difference_as_percent_of_the_mean_size": 9.1, "mean_absolute_difference_in_changes_between_members_as_percent_of_their_mean_size": 6.1}, "HSE06 against r²SCAN+rVV10": {"on_each_member's_sign": {"agree": 7, "disagree": 0}, "on_each_pair's_order": {"agree": 21, "disagree": 0}, "mean_difference": 0.857, "mean_absolute_difference_as_percent_of_the_mean_size": 29.1, "mean_absolute_difference_in_changes_between_members_as_percent_of_their_mean_size": 11.5}}}, {"quantity": "the barrier to uniform reversal by the layered hexagonal structure, in meV per formula unit", "methods_and_checks": ["DFT, from structures that the learned potential PET-MAD proposed. Each semilocal functional has its own relaxations, and any other method is a single point on those of r²SCAN+rVV10. A film is a bulk cell, strained from its own composition's stress-free wurtzite phase. A barrier is its top over the starting state, so it leaves out the larger climb from any lower structure on the way. Barriers have no measured values. The nearest checks against measurements follow, for r²SCAN+rVV10. The steepest slope of a uniform reversal's energy against its polarisation, in stress-free cells, against alloy films' coercive fields: 4.0 times as large on 9 values (mark 50%). This missed our marks. In clamped AlScN it's 6 times. Films switch by nuclei and moving walls. That slope's relative changes, against those of coercive fields: the changes are 39% off; 12 of 14 go the right way. This met our marks."], "members": [{"member": "n = 0 (Ga48N48)", "r²SCAN+rVV10": 705.4, "r²SCAN": 683.9, "PBEsol": 672.4, "LDA": 710.8, "HSE06": 693.9, "RPA@r²SCAN": 721.7}, {"member": "n = 4 (Ga44Sc4N48)", "r²SCAN+rVV10": 624.9, "r²SCAN": 603.8, "PBEsol": 591.1, "LDA": 623.2, "HSE06": 613.3}, {"member": "n = 8 (Ga40Sc8N48)", "r²SCAN+rVV10": 567.0, "r²SCAN": 550.9, "PBEsol": 537.3, "LDA": 565.8, "HSE06": 560.3}, {"member": "n = 12 (Ga36Sc12N48)", "r²SCAN+rVV10": 508.1, "r²SCAN": 498.7, "PBEsol": 482.2, "LDA": 505.4, "HSE06": 507.3}, {"member": "n = 16 (Ga32Sc16N48)", "r²SCAN+rVV10": 447.8, "r²SCAN": 444.1, "PBEsol": 425.0, "LDA": 442.7, "HSE06": 450.7}, {"member": "n = 20 (Ga28Sc20N48)", "r²SCAN+rVV10": 389.4, "r²SCAN": 392.1, "PBEsol": 369.0, "LDA": 378.7, "HSE06": 396.3}, {"member": "n = 24 (Ga24Sc24N48)", "r²SCAN+rVV10": 292.8, "r²SCAN": 308.2, "PBEsol": 275.3, "LDA": 264.8, "HSE06": 303.5}], "agreement": {"margin": 2.0, "all methods": {"on_each_member's_sign": {"agree": 7, "disagree": 0}, "on_each_pair's_order": {"agree": 21, "disagree": 0}}, "r²SCAN against r²SCAN+rVV10": {"on_each_member's_sign": {"agree": 7, "disagree": 0}, "on_each_pair's_order": {"agree": 21, "disagree": 0}, "mean_difference": -7.67, "mean_absolute_difference_as_percent_of_the_mean_size": 2.5, "mean_absolute_difference_in_changes_between_members_as_percent_of_their_mean_size": 9.3}, "PBEsol against r²SCAN+rVV10": {"on_each_member's_sign": {"agree": 7, "disagree": 0}, "on_each_pair's_order": {"agree": 21, "disagree": 0}, "mean_difference": -26.2, "mean_absolute_difference_as_percent_of_the_mean_size": 5.2, "mean_absolute_difference_in_changes_between_members_as_percent_of_their_mean_size": 4.4}, "LDA against r²SCAN+rVV10": {"on_each_member's_sign": {"agree": 7, "disagree": 0}, "on_each_pair's_order": {"agree": 21, "disagree": 0}, "mean_difference": -6.29, "mean_absolute_difference_as_percent_of_the_mean_size": 1.6, "mean_absolute_difference_in_changes_between_members_as_percent_of_their_mean_size": 6.7}, "HSE06 against r²SCAN+rVV10": {"on_each_member's_sign": {"agree": 7, "disagree": 0}, "on_each_pair's_order": {"agree": 21, "disagree": 0}, "mean_difference": -1.44, "mean_absolute_difference_as_percent_of_the_mean_size": 1.4, "mean_absolute_difference_in_changes_between_members_as_percent_of_their_mean_size": 6.2}}}, {"quantity": "the barrier on the lowest free path found, in meV per formula unit", "methods_and_checks": ["DFT, from structures that the learned potential PET-MAD proposed. Each semilocal functional has its own relaxations, and any other method is a single point on those of r²SCAN+rVV10. A film is a bulk cell, strained from its own composition's stress-free wurtzite phase. A barrier is its top over the starting state, so it leaves out the larger climb from any lower structure on the way. On a free path the rows of atoms needn't reverse in step, so its barrier depends on the cell's size. The main method is r²SCAN+rVV10. The other methods have only the saddle that is highest in the main one. Barriers have no measured values. The nearest checks against measurements follow, for r²SCAN+rVV10. The steepest slope of a uniform reversal's energy against its polarisation, in stress-free cells, against alloy films' coercive fields: 4.0 times as large on 9 values (mark 50%). This missed our marks. In clamped AlScN it's 6 times. Films switch by nuclei and moving walls. That slope's relative changes, against those of coercive fields: the changes are 39% off; 12 of 14 go the right way. This met our marks."], "members": [{"member": "n = 0 (Ga48N48)", "r²SCAN+rVV10": 141.5, "r²SCAN": 133.8, "PBEsol": 132.8, "LDA": 142.3, "HSE06": 131.4}, {"member": "n = 4 (Ga44Sc4N48)", "r²SCAN+rVV10": 119.9, "r²SCAN": 112.9, "PBEsol": 111.6, "LDA": 119.5, "HSE06": 110.2}, {"member": "n = 8 (Ga40Sc8N48)", "r²SCAN+rVV10": 115.5, "r²SCAN": 108.6, "PBEsol": 106.9, "LDA": 114.7, "HSE06": 105.8}, {"member": "n = 12 (Ga36Sc12N48)", "r²SCAN+rVV10": 103.4, "r²SCAN": 96.8, "PBEsol": 95.8, "LDA": 102.9, "HSE06": 93.1}, {"member": "n = 16 (Ga32Sc16N48)", "r²SCAN+rVV10": 93.1, "r²SCAN": 87.2, "PBEsol": 86.6, "LDA": 92.4, "HSE06": 84.1}, {"member": "n = 20 (Ga28Sc20N48)", "r²SCAN+rVV10": 78.0, "r²SCAN": 71.7, "PBEsol": 71.8, "LDA": 77.7, "HSE06": 67.7}, {"member": "n = 24 (Ga24Sc24N48)", "r²SCAN+rVV10": 78.6, "r²SCAN": 73.8, "PBEsol": 72.9, "LDA": 77.6, "HSE06": 70.9}], "agreement": {"margin": 2.0, "all methods": {"on_each_member's_sign": {"agree": 7, "disagree": 0}, "on_each_pair's_order": {"agree": 20, "disagree": 0, "too_close_to_tell": 1}}, "r²SCAN against r²SCAN+rVV10": {"on_each_member's_sign": {"agree": 7, "disagree": 0}, "on_each_pair's_order": {"agree": 20, "disagree": 0, "too_close_to_tell": 1}, "mean_difference": -6.46, "mean_absolute_difference_as_percent_of_the_mean_size": 6.2, "mean_absolute_difference_in_changes_between_members_as_percent_of_their_mean_size": 3.9}, "PBEsol against r²SCAN+rVV10": {"on_each_member's_sign": {"agree": 7, "disagree": 0}, "on_each_pair's_order": {"agree": 20, "disagree": 0, "too_close_to_tell": 1}, "mean_difference": -7.37, "mean_absolute_difference_as_percent_of_the_mean_size": 7.1, "mean_absolute_difference_in_changes_between_members_as_percent_of_their_mean_size": 5.3}, "LDA against r²SCAN+rVV10": {"on_each_member's_sign": {"agree": 7, "disagree": 0}, "on_each_pair's_order": {"agree": 20, "disagree": 0, "too_close_to_tell": 1}, "mean_difference": -0.414, "mean_absolute_difference_as_percent_of_the_mean_size": 0.6, "mean_absolute_difference_in_changes_between_members_as_percent_of_their_mean_size": 2.3}, "HSE06 against r²SCAN+rVV10": {"on_each_member's_sign": {"agree": 7, "disagree": 0}, "on_each_pair's_order": {"agree": 20, "disagree": 0, "too_close_to_tell": 1}, "mean_difference": -9.54, "mean_absolute_difference_as_percent_of_the_mean_size": 9.2, "mean_absolute_difference_in_changes_between_members_as_percent_of_their_mean_size": 3.7}}}, {"quantity": "the polarisation that reverses by the layered hexagonal structure, in μC/cm²", "methods_and_checks": ["DFT, from structures that the learned potential PET-MAD proposed. Each semilocal functional has its own relaxations, and any other method is a single point on those of r²SCAN+rVV10. A film is a bulk cell, strained from its own composition's stress-free wurtzite phase. The nearest checks against measurements follow, for r²SCAN+rVV10. The polarisation, against the remanent one of AlScN, AlBN, AlYN, AlGdN, GaScN and ZnMgO films: 7% off on 15 values (mark 10%); the changes are 37% off; 6 of 6 go the right way. This met our marks."], "members": [{"member": "n = 0 (Ga48N48)", "r²SCAN+rVV10": 142.6, "r²SCAN": 142.0, "PBEsol": 141.9, "LDA": 145.2}, {"member": "n = 4 (Ga44Sc4N48)", "r²SCAN+rVV10": 139.0, "r²SCAN": 138.2, "PBEsol": 138.7, "LDA": 141.7}, {"member": "n = 8 (Ga40Sc8N48)", "r²SCAN+rVV10": 135.2, "r²SCAN": 134.4, "PBEsol": 135.0, "LDA": 137.8}, {"member": "n = 12 (Ga36Sc12N48)", "r²SCAN+rVV10": 130.9, "r²SCAN": 130.3, "PBEsol": 130.9, "LDA": 133.5}, {"member": "n = 16 (Ga32Sc16N48)", "r²SCAN+rVV10": 126.7, "r²SCAN": 126.4, "PBEsol": 126.9, "LDA": 129.2}, {"member": "n = 20 (Ga28Sc20N48)", "r²SCAN+rVV10": 122.4, "r²SCAN": 122.3, "PBEsol": 122.6, "LDA": 124.6}, {"member": "n = 24 (Ga24Sc24N48)", "r²SCAN+rVV10": 114.6, "r²SCAN": 115.6, "PBEsol": 115.0, "LDA": 115.3}], "agreement": {"margin": 0.3, "all methods": {"on_each_member's_sign": {"agree": 7, "disagree": 0}, "on_each_pair's_order": {"agree": 21, "disagree": 0}}, "r²SCAN against r²SCAN+rVV10": {"on_each_member's_sign": {"agree": 7, "disagree": 0}, "on_each_pair's_order": {"agree": 21, "disagree": 0}, "mean_difference": -0.314, "mean_absolute_difference_as_percent_of_the_mean_size": 0.5, "mean_absolute_difference_in_changes_between_members_as_percent_of_their_mean_size": 5.6}, "PBEsol against r²SCAN+rVV10": {"on_each_member's_sign": {"agree": 7, "disagree": 0}, "on_each_pair's_order": {"agree": 21, "disagree": 0}, "mean_difference": -0.0571, "mean_absolute_difference_as_percent_of_the_mean_size": 0.2, "mean_absolute_difference_in_changes_between_members_as_percent_of_their_mean_size": 3.7}, "LDA against r²SCAN+rVV10": {"on_each_member's_sign": {"agree": 7, "disagree": 0}, "on_each_pair's_order": {"agree": 21, "disagree": 0}, "mean_difference": 2.27, "mean_absolute_difference_as_percent_of_the_mean_size": 1.7, "mean_absolute_difference_in_changes_between_members_as_percent_of_their_mean_size": 5.5}}}]}